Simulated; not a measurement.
{"formula": "FeAs2", "space_group": "Pnnm", "property": "point defect", "of": {"defect": "Te on As's site"}, "method": {"name": "HSE06 supercell at one k-point, with the atoms held where r²SCAN left them after a search in PBEsol, and corrected for its size", "program": "VASP 6.6.1, with our DFT code for the band gap and the permittivities, and pydefect 0.10.1 for the correction"}, "notes": ["Charges from +1 to −1 were calculated, in a supercell of 48 atoms whose images lie 9.8 Å apart. There, at one mean-value k-point, away from Γ, VASP relaxed eleven defect structures with PBEsol, and then, with r²SCAN, the best at each charge that the defect held. A relaxation stops, often at its first step in the second functional, once it is predicted to gain under 4 meV more in the first or 8 meV in the second, and that gain is counted. One that runs out of steps may have up to 50 meV left. The size correction (after Kumagai and Oba) uses a static permittivity of 31 to 42 by axis.", "Only the nearest neighbours are listed, so longer bonds may be left out.", "HSE06 may make the gap of a non-magnetic compound of Fe far too wide, as it does pyrite's by over 1 eV, so levels may lie nearer one edge or both than is given."], "caution": "Some of these results are doubtful; see the notes after them.", "structure": {"cell": {"a": 5.25, "b": 5.966, "c": 2.873}, "sites": [["Fe", "2a", 0, 0, 0], ["As", "4g", 0.1787, 0.363, 0]], "relaxed_in": "r²SCAN", "starting_structure": "a measured one from the Crystallography Open Database"}, "values": {"host_band_gap_eV": 1.31}, "ground_state": {"method": "r²SCAN", "program": "our DFT code", "energy_above_hull_meV_per_atom": 0, "magnetic_order": "none"}, "notes_on_the_results": {"notes": ["VASP then ran HSE06 on two of the defect's structures and on the perfect cell, with the atoms held. Those are the states that were stable in r²SCAN or might become so, and the hybrid hasn't tested any other charge. The valence-band top is the perfect cell's highest level, moved by r²SCAN's step from its k-point to the true top, and the gap of 1.3 eV is HSE06's by our DFT code.", "In a hybrid, at least one of this crystal's defects came out stable throughout the gap with its spin spread over many atoms. So the host's own atoms probably take moments in any cell that has spin, which then lies far too low beside those that were run without it. No charge or level here is settled.", "The study in r²SCAN has these doubts. At a charge of −1, but for the move of the conduction-band bottom to HSE06's, electrons are bound hardly more deeply than in the perfect crystal, if at all, and may lie on the host. So that charge isn't counted. Whether a charge more negative than 0 is stable isn't known, since that turns on an energy that this method can't give. The hybrid ran only on its structures, so a level beside a charge of −1 isn't settled here either.", "As the Fermi level rises through the gap, the defect's charge seems to go from +1 to −1. (+1/−1) isn't settled: at a charge of 0, not every starting structure settled in the search for a distortion that traps its electron. Whatever that state's energy, the charges +1 and −1 cross 1.18 eV above the valence-band top and 0.13 eV below the conduction-band bottom, so the donor level is at least that deep. The charge of −1 may not be stable at all, since the state at a charge of 0 may lie lower.", "Counting from the valence-band top, the study from r²SCAN's energies, in the same gap, has (+1/−1) unsettled at 1.01 eV. Not all of that study's levels are settled.", "At a charge of +1, it has 3 Fe at 2.44 Å and 3 As at 2.61 to 2.93 Å, where As had 3 Fe at 2.36 Å and 3 As at 2.49 to 2.87 Å. At a charge of −1, it has 3 Fe at 2.47 Å and 3 As at 2.64 to 2.96 Å, where As had 3 Fe at 2.36 Å and 3 As at 2.49 to 2.87 Å.", "This method has missed carriers that trap themselves on low-spin Co in its oxides, so it may miss one on Fe here, and a level near a band edge may in truth be deeper. Not every starting structure settled in the search for a distortion that traps an electron at a charge of +1, so a lower state at a charge of 0 may have been missed.", "The remaining notes are on the crystal's structure and ground state.", "At its size, the gap in r²SCAN is typically 20 to 40% too narrow, by our tests, and can be under half the real one."], "on_the_method": {"known_error": "Twenty donors' levels were 0.13 eV from measured ones on average, but the eight deeper than 0.1 eV were 0.3 off and the worst 1.2."}}, "run_times": {"this_property": ["Our DFT code, r²SCAN single point (6 atoms, 108 k-points): 5 s on 4 vCPUs (AMD EPYC).", "Our DFT code, HSE06 single point with band energies (6 atoms, 250 k-points, bands at 5 k-points): 1.9 min on 16 vCPUs (AMD EPYC).", "Our DFT code, r²SCAN single point with band energies (6 atoms, 250 k-points, bands at 4 k-points): 8 s on 4 vCPUs (AMD EPYC).", "Our DFT code, r²SCAN DFPT Γ-point phonons, permittivity and Born charges with their ground state (6 atoms, 440 k-points, further k-points of its own for the field's response): 33 s on 16 vCPUs (AMD EPYC).", "pydefect, finite-size charge corrections, 15 runs: 2 to 3 s each on 4 vCPUs, summing to 34 s.", "Its runs, timed or not, include those on the perfect crystal, and the semilocal search for the defect's structures."]}}